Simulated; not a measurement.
{"formula": "CaSnTeO6", "space_group": "P-31c", "property": "electronic permittivity and Born charges", "method": {"name": "HSE06 perturbation theory, with the ions held, on the structure from r²SCAN", "program": "dft", "known_error": "In our tests of HSE06 on 19 crystals without moments, the electronic permittivity was typically 2% from the measured one, and at worst 35% too low."}, "notes": ["The indices and the reflectance, at normal incidence, hold well below the gap and above the vibrations, and the polarisability is by Clausius and Mossotti's relation. A single permittivity is a mean over directions, and the single index and the reflectance follow from the mean electronic permittivity. The principal indices are listed lowest first, and the birefringence is their spread.", "Tensors have x along a and y in the plane of a and b, and a Born tensor is that of the atom at its site's listed position, with a row for each direction of the field.", "The structure's stability wasn't tested in HSE06.", "The values leave out spin–orbit coupling.", "The remaining notes are on the crystal's structure and ground state.", "The gap in r²SCAN is typically 20 to 30% too narrow, by our tests."], "structure": {"cell": {"a": 5.285, "c": 9.99}, "sites": [["Ca", "2b", 0, 0, 0], ["Sn", "2c", "1/3", "2/3", 0.25], ["Te", "2d", "2/3", "1/3", 0.25], ["O", "12i", 0.0191, 0.3767, 0.6413]], "relaxed_in": "r²SCAN", "starting_structure": "a calculated one from the Alexandria database"}, "values": {"electronic_permittivity": 3.24, "refractive_index": 1.8, "principal_refractive_indices": [1.684, 1.854, 1.854], "birefringence": 0.17, "reflectance_below_the_gap": 0.081, "electronic_polarisability_Å3_per_formula_unit": 12.3, "electronic_permittivity_tensor": [[3.44, 0, 0], [0, 3.44, 0], [0, 0, 2.83]], "born_charges_e": [{"site": "Ca", "mean": 2.62, "tensor": [[2.46, -0.1, 0], [0.1, 2.46, 0], [0, 0, 2.94]]}, {"site": "Sn", "mean": 3.83, "tensor": [[4.49, 0, 0], [0, 4.49, 0], [0, 0, 2.52]]}, {"site": "Te", "mean": 4.76, "tensor": [[5.38, 0, 0], [0, 5.38, 0], [0, 0, 3.51]]}, {"site": "O", "mean": -1.87, "tensor": [[-2.17, -0.4, 0.06], [-0.37, -1.94, -0.38], [0.13, -0.44, -1.5]]}]}, "ground_state": {"method": "r²SCAN", "program": "dft", "energy_above_hull_meV_per_atom": 0, "magnetic_order": "none"}, "run_times": {"this_property": ["HSE06 single point (18 atoms, 12 k-points): 7 s on 16 vCPUs (AMD EPYC).", "HSE06 DFPT permittivity and Born charges with their ground state (18 atoms, 12 k-points, further k-points of its own for the field's response): 68 s on 16 vCPUs (Intel Xeon).", "Together these used 20 vCPU-minutes."]}}